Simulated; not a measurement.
{"formula": "Rb3Sc2Cl9", "space_group": "R-3c", "property": "orbital make-up of the electronic states", "method": {"name": "r²SCAN+rVV10, with Löwdin's projections of the states", "program": "our DFT code", "known_error": "In our tests on 61 crystals, our DFT code and VASP agreed within 0.05 eV on a centre and 1 point on a share nine times in ten, but another choice of orbitals often changes a share by 10 to 60% of itself, and typically moves a centre by 0.1 eV, or by 0.3 for an early metal's d and 0.7 for a metal's p."}, "notes": ["Our DFT code projects the states on free atoms' orbitals, made orthogonal by Löwdin's method, and our own script averages over energy, so counts and shares are approximate.", "A shell's centre is the mean energy of the middle 80% of its filled states, over all its element's atoms, and its marks are the means around their 10% and 90% points. Its count includes its share of the bonds, so a formally empty shell has one too.", "Energies are from the valence-band top, and states are counted down to −17 eV. A shell may have gaps between its marks, so its centre is a mean and needn't be a level. Weight in a distant band can pull a mark far out, and the centre too.", "The shares of the highest filled and the lowest empty state are means over any states that are degenerate with them. Those within 0.3 eV can differ, since a flatter band nearby can outweigh that state.", "The rest of the states lies in shells that aren't named, such as most elements' outer s, or in no orbital, as between the atoms. Most metals' empty p shells aren't projected on, so their neighbours' counts and shares take in part of that weight.", "The d shell of Sc is wide enough to take in part of the neighbours' states, so its weight in the filled states can be too high.", "These states are calculated without spin–orbit coupling, which would split Rb 4p.", "The remaining notes are on the crystal's structure and ground state.", "The gap of a halide in r²SCAN+rVV10 is typically 25 to 35% too narrow, by our tests."], "structure": {"cell": {"a": 12.278, "c": 17.531}, "sites": [["Rb", "18e", 0.3388, 0, 0.25], ["Sc", "12c", 0, 0, 0.1509], ["Cl", "18e", 0.8431, 0, 0.25], ["Cl", "36f", 0.005, 0.1746, 0.4131]], "relaxed_in": "r²SCAN+rVV10", "starting_structure": "a calculated one from the Materials Cloud three-dimensional crystals database, as copied in the data set Massive Atomic Diversity"}, "values": {"filled_shells": {"Rb 4p": {"electrons_per_atom": 6.0, "centre_eV": -8.56, "lower_mark_eV": -8.6, "upper_mark_eV": -8.5}, "Sc 3d": {"electrons_per_atom": 1.5, "centre_eV": null, "lower_mark_eV": null, "upper_mark_eV": -0.9}, "Cl 3p": {"electrons_per_atom": 5.5, "centre_eV": -1.33, "lower_mark_eV": -2.6, "upper_mark_eV": -0.3}}, "shares_within_0.3_eV_of_the_valence_band_top_percent": {"Cl 3p": 98, "Sc 3d": 1, "the rest": 1}, "shares_within_0.3_eV_of_the_conduction_band_bottom_percent": {"Sc 3d": 85, "Cl 3p": 11, "the rest": 4}, "shares_of_the_highest_filled_state_percent": {"Cl 3p": 100}, "shares_of_the_lowest_empty_state_percent": {"Sc 3d": 82, "Cl 3p": 13, "the rest": 4}}, "ground_state": {"method": "r²SCAN+rVV10", "program": "our DFT code", "energy_above_hull_meV_per_atom": 0, "magnetic_order": "none"}, "notes_on_the_results": {"notes": ["Part of Sc 3d lies far down, among the s bands, which pull its lower mark down to −10.7 eV, and can pull its centre too, which comes out at −2.44 eV, so neither is given as a value.", "The highest energy at which Rb 4p holds most of the states is −8.46 eV, and the next band begins 5.10 eV above that."]}, "run_times": {"this_property": ["Our DFT code, r²SCAN+rVV10 single point with density of states (28 atoms, 3×3×3 k-mesh, 6×6×6 k-mesh for the density of states): 50 s on 16 vCPUs (AMD EPYC)."]}}